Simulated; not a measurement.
{"formula": "Co10SnB3", "space_group": "Fm-3m", "property": "plasma frequency and Fermi velocity", "method": {"name": "r²SCAN", "program": "The DFT code and BoltzTraP2 26.3.1", "known_error": "In our tests on 28 metals, its plasma frequencies missed the measured ones by 13% in the median and were mostly too high, most of all in the magnets Fe and FeSn, at 1.7 and 2.6 times the measured."}, "notes": ["BoltzTraP2 interpolated the bands from 1240 irreducible k-points. The sums over the Fermi surface are at 300 K, without spin–orbit coupling. The plasma frequency is Drude's, unscreened. All electrons are taken to have one mean free path λ, which isn't calculated. Correlations that make electrons heavier are left out.", "These are the figures of the magnetic order that is given, and can change much with that order.", "The remaining notes are on the crystal's structure and ground state.", "r²SCAN puts the magnetic metals Cr, Fe and Co too low in energy beside many of their compounds, so one that has been made can seem unstable, most of all where that element is among its competing phases. r²SCAN puts grey tin, the reference for Sn, about 0.1 eV per atom too far below white tin, the metal (against the real difference in Mehl et al., arXiv:2010.07168). So a metal's formation energy can be about 0.1 eV too high for each Sn atom, as our fit to measured intermetallics also finds, with a wide scatter. That changes its energy above the hull only where elemental Sn is a competing phase.", "r²SCAN can give a metal moments that are too large, or that the real one lacks, and can choose the wrong order."], "structure": {"cell": {"a": 10.462}, "sites": [["Co", "32f", 0.3853, 0.3853, 0.3853], ["Co", "48h", 0, 0.1685, 0.1685], ["Sn", "8c", 0.25, 0.25, 0.25], ["B", "24e", 0.276, 0, 0]], "relaxed_in": "r²SCAN", "starting_structure": "a calculated one from the Alexandria database"}, "values": {"plasma_frequency_eV": 2.3, "rms_fermi_velocity_1e5_m_per_s": 1.44, "resistivity_times_mean_free_path_1e-16_ohm_m2": 20.2, "spin_polarisation_of_current_percent": 66}, "ground_state": {"method": "r²SCAN", "program": "dft", "energy_above_hull_meV_per_atom": 81, "magnetic_order": "ferromagnetic"}, "notes_on_the_results": {"notes": ["The mean plasma frequency is 2.10 eV for the majority spin and 0.95 eV for the minority spin, which add in squares. In these sums the two spins have 0.16 and 0.85 states per eV and atom, with root-mean-square velocities of 3.32 and 0.65 × 10⁵ m/s. With one relaxation time, the current's spin polarisation is 66%, in favour of the majority spin."]}, "run_times": {"this_property": ["r²SCAN single point with band energies, 24 runs (28 atoms, 7×7×7 k-mesh, spin-polarised): from 25 s (bands at 35 k-points) to 3.2 min (bands at 160 k-points) on 16 vCPUs, summing to 42 min.", "BoltzTraP2, band interpolation and Boltzmann transport, 6 runs (28 atoms): from 9 s (34 bands, 20 irreducible k-points) to 54 s (36 bands, 1,240 irreducible k-points) on 4 vCPUs (AMD EPYC), summing to 2.0 min.", "Together these used 11 vCPU-hours."]}}